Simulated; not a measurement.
{"material": "amorphous Hf₀.₆Sc₀.₄O₁.₃₁N₀.₃₃ on GaN", "family": "amorphous insulators on GaN and silicon carbide", "design": {"channel": "GaN", "host": "Hf", "guest": "Sc", "share": 0.4, "nitrogen": 0.2}, "what": "one cell of amorphous Hf₀.₆Sc₀.₄O₁.₃₁N₀.₃₃", "formula": "Hf24Sc16N14O51", "method": "Quenched from the melt with the learned potential PET-MAD, which also gave the vibrations, and relaxed with its cell in r²SCAN (our DFT code). The gap with vibrations is from one snapshot, so its difference from the gap at rest is noisy. A gap is at Γ. It passes over one filled level for every 20 anions, and up to as many empty ones that are spread over fewer than ten atoms. The optical permittivity is from r²SCAN in VASP.", "check_against_measurements": {"summary": "Barriers for holes were compared with 18 photoemission values from three groups, mostly of simple oxides on GaN. A change of insulator within one group's values was 0.63 eV off, against 1.03 eV for predicting no change, but among the metal oxides alone it was hardly better than predicting no change. Barriers for electrons failed the same check (1.6 eV off, no better than no change), and oxynitrides, the interface's own dipole and the other properties are unchecked.", "properties": {"barrier for holes": {"bar": "missed, with an error in a change of 0.63 eV, where 0.5 was allowed and predicting no change gives 1.03", "least_change_taken_as_resolved": "0.65 eV"}}, "failed": {"barrier for electrons": "an error in a change of 1.63 eV, against a bar of 0.50 and 1.60 for predicting no change"}}, "known_limit": "Against 12 measured cases on GaN and SiC, ten of this method's conduction edges were within about 0.8 eV, as often high as low. MgO's was about 3 eV too low, and that of an oxide of Al and Ti 1.5 eV too high. So a change in the barrier for electrons between insulators was no better than predicting none.", "caveats": ["By our own rule, a cell is partly crystallised if its cations' strongest Bragg peak is over half a perfect crystal's. Glassy ones have 0.15 to 0.4 of it, and some lie between.", "The hybrid's gaps of these glasses can miss those of real films by about 2 eV either way. Silica's is 9.9 eV against a measured 8.9 (Afanas'ev and Stesmans, 2000), and MgO's barriers on GaN are 2.3 eV for holes and 0.1 for electrons, against a measured 1.2 and 2.8 (Supardan and colleagues, 2019)."], "quench_ps": 14.4, "partly_crystallised": false, "density_g_cm3": 7.391, "optical_permittivity_zz": 4.819, "gap_ev": {"r2scan": 3.464, "hse06": 4.366, "dielectric_dependent_pbe0": 4.763, "dielectric_dependent_pbe0_with_vibrations": 4.483}, "cations": {"Hf": {"anions_around": 6.167, "median_bond_angstrom": 2.128}, "Sc": {"anions_around": 5.875, "median_bond_angstrom": 2.123}}, "largest_force_left_ev_angstrom": 0.04, "structure_from_learned_potential": {"lattice_angstrom": [[11.111, 0.0, 0.0], [0.0, 11.111, 0.0], [0.0, 0.0, 11.111]], "sites_fractional": [["Hf", 0.9949, 0.5532, 0.7599], ["N", 0.4068, 0.0086, 0.5121], ["Hf", 0.1603, 0.6827, 0.3018], ["Sc", 0.5688, 0.8911, 0.5678], ["Hf", 0.9016, 0.9111, 0.287], ["Sc", 0.1561, 0.7995, 0.6301], ["O", 0.709, 0.7603, 0.5363], ["Hf", 0.9167, 0.9479, 0.6358], ["Sc", 0.1563, 0.9485, 0.1267], ["O", 0.8498, 0.5868, 0.658], ["Sc", 0.719, 0.7069, 0.7116], ["O", 0.5136, 0.1206, 0.288], ["N", 0.815, 0.8551, 0.7981], ["O", 0.7521, 0.2299, 0.474], ["O", 0.9261, 0.388, 0.8088], ["O", 0.851, 0.4965, 0.1492], ["O", 0.6338, 0.6157, 0.0559], ["Hf", 0.8949, 0.9041, 0.9607], ["N", 0.3027, 0.3136, 0.5008], ["N", 0.5259, 0.5161, 0.53], ["Sc", 0.8123, 0.6561, 0.0632], ["Hf", 0.7319, 0.44, 0.8216], ["O", 0.5137, 0.0997, 0.0503], ["Hf", 0.944, 0.2038, 0.8176], ["Hf", 0.6334, 0.9579, 0.1163], ["O", 0.3232, 0.2752, 0.2271], ["Sc", 0.4339, 0.6439, 0.6557], ["O", 0.2082, 0.8674, 0.9657], ["O", 0.7025, 0.9976, 0.6288], ["O", 0.698, 0.2499, 0.1276], ["O", 0.3482, 0.7203, 0.2706], ["N", 0.046, 0.5726, 0.3951], ["Sc", 0.4305, 0.3724, 0.6179], ["O", 0.1263, 0.4575, 0.6716], ["Hf", 0.3585, 0.882, 0.3798], ["N", 0.5317, 0.2254, 0.5561], ["Sc", 0.4199, 0.1075, 0.6914], ["Sc", 0.6509, 0.7444, 0.3577], ["Hf", 0.1764, 0.4471, 0.4909], ["O", 0.3577, 0.2615, 0.7528], ["O", 0.756, 0.2429, 0.8263], ["O", 0.3398, 0.0008, 0.8083], ["Hf", 0.8678, 0.1505, 0.1277], ["Hf", 0.681, 0.1902, 0.3069], ["O", 0.8096, 0.4986, 0.4102], ["Hf", 0.6503, 0.9419, 0.8339], ["O", 0.9339, 0.2585, 0.0027], ["N", 0.5472, 0.8181, 0.7303], ["Hf", 0.9504, 0.4235, 0.3023], ["O", 0.0792, 0.3996, 0.165], ["O", 0.579, 0.6026, 0.2867], ["O", 0.2708, 0.5009, 0.3227], ["O", 0.9866, 0.7499, 0.0055], ["Sc", 0.9701, 0.4303, 0.0161], ["Hf", 0.6678, 0.4162, 0.479], ["O", 0.0698, 0.829, 0.2484], ["O", 0.4794, 0.7575, 0.4651], ["N", 0.8977, 0.1416, 0.65], ["O", 0.9777, 0.7857, 0.5698], ["O", 0.1735, 0.6166, 0.1299], ["Sc", 0.1762, 0.0438, 0.8658], ["O", 0.2131, 0.8099, 0.4466], ["O", 0.9926, 0.0388, 0.892], ["O", 0.0902, 0.9548, 0.6917], ["Hf", 0.3972, 0.8334, 0.8653], ["Hf", 0.1617, 0.6874, 0.9621], ["N", 0.5473, 0.8663, 0.9747], ["O", 0.1269, 0.2236, 0.8184], ["O", 0.0368, 0.3329, 0.4465], ["O", 0.1079, 0.503, 0.9137], ["O", 0.3151, 0.7649, 0.7131], ["Hf", 0.7038, 0.1825, 0.6518], ["N", 0.7488, 0.0429, 0.9815], ["Hf", 0.4228, 0.5828, 0.3898], ["Hf", 0.2281, 0.3733, 0.8125], ["O", 0.8305, 0.7517, 0.3291], ["Hf", 0.2643, 0.4257, 0.1531], ["N", 0.6048, 0.3885, 0.9517], ["Hf", 0.4617, 0.5136, 0.9272], ["O", 0.8504, 0.565, 0.908], ["O", 0.3143, 0.3946, 0.9719], ["O", 0.9772, 0.0019, 0.1335], ["Sc", 0.3633, 0.1261, 0.1432], ["O", 0.2945, 0.9864, 0.2434], ["O", 0.3748, 0.4951, 0.7609], ["Sc", 0.9329, 0.1857, 0.4622], ["O", 0.9338, 0.9969, 0.4457], ["O", 0.4419, 0.5032, 0.126], ["O", 0.096, 0.6983, 0.7836], ["N", 0.757, 0.0276, 0.2496], ["Sc", 0.8938, 0.6547, 0.4788], ["O", 0.7018, 0.3754, 0.6551], ["N", 0.884, 0.246, 0.2813], ["Hf", 0.6305, 0.2026, 0.9603], ["O", 0.2983, 0.5893, 0.5332], ["O", 0.5509, 0.8466, 0.2415], ["Hf", 0.4092, 0.18, 0.428], ["O", 0.7844, 0.8338, 0.1], ["O", 0.5752, 0.1111, 0.7917], ["N", 0.367, 0.6745, 0.9602], ["Sc", 0.6236, 0.4512, 0.1505], ["O", 0.6042, 0.3611, 0.3165], ["O", 0.6061, 0.5762, 0.7877], ["Sc", 0.4838, 0.7044, 0.1221], ["O", 0.2188, 0.0936, 0.0383]]}, "structure_after_r2scan": {"lattice_angstrom": [[10.89, 0.349, 0.056], [0.349, 11.276, -0.257], [0.056, -0.257, 11.022]], "sites_fractional": [["Hf", 0.9855, 0.5402, 0.7539], ["N", 0.4034, 0.0093, 0.5109], ["Hf", 0.1634, 0.6825, 0.3013], ["Sc", 0.5839, 0.8941, 0.5964], ["Hf", 0.9061, 0.913, 0.2835], ["Sc", 0.1616, 0.7759, 0.6297], ["O", 0.7044, 0.7425, 0.564], ["Hf", 0.9491, 0.9691, 0.5945], ["Sc", 0.1653, 0.9519, 0.1375], ["O", 0.8372, 0.5417, 0.6313], ["Sc", 0.707, 0.7046, 0.7487], ["O", 0.5243, 0.1115, 0.2475], ["N", 0.7661, 0.8338, 0.8679], ["O", 0.7735, 0.2644, 0.4829], ["O", 0.9135, 0.3828, 0.8158], ["O", 0.8543, 0.5107, 0.1288], ["O", 0.6293, 0.6296, 0.0544], ["Hf", 0.8853, 0.9128, 0.9733], ["N", 0.3155, 0.3091, 0.4872], ["N", 0.5294, 0.5141, 0.5315], ["Sc", 0.8039, 0.6711, 0.037], ["Hf", 0.722, 0.4343, 0.8105], ["O", 0.4907, 0.1429, 0.9696], ["Hf", 0.9423, 0.1996, 0.8095], ["Hf", 0.6366, 0.9663, 0.1678], ["O", 0.3301, 0.261, 0.2129], ["Sc", 0.436, 0.6299, 0.6681], ["O", 0.1918, 0.8611, 0.9658], ["O", 0.7544, 0.9832, 0.58], ["O", 0.6853, 0.263, 0.1429], ["O", 0.3481, 0.7195, 0.2696], ["N", 0.0498, 0.5803, 0.3974], ["Sc", 0.4589, 0.3506, 0.6011], ["O", 0.1265, 0.4392, 0.6674], ["Hf", 0.3612, 0.8771, 0.3883], ["N", 0.5526, 0.2024, 0.4919], ["Sc", 0.3971, 0.0878, 0.6872], ["Sc", 0.6564, 0.733, 0.379], ["Hf", 0.1864, 0.4485, 0.4877], ["O", 0.3733, 0.2568, 0.7339], ["O", 0.7449, 0.2154, 0.8116], ["O", 0.3368, 0.9966, 0.8189], ["Hf", 0.8635, 0.1585, 0.1423], ["Hf", 0.6668, 0.2147, 0.3302], ["O", 0.803, 0.5388, 0.3865], ["Hf", 0.6135, 0.9513, 0.8816], ["O", 0.9109, 0.2503, 0.9992], ["N", 0.5418, 0.8191, 0.7582], ["Hf", 0.9544, 0.4429, 0.2958], ["O", 0.0851, 0.3947, 0.1584], ["O", 0.5755, 0.6131, 0.2808], ["O", 0.2809, 0.5, 0.3224], ["O", 0.9783, 0.7468, 0.0058], ["Sc", 0.9731, 0.4133, 0.0154], ["Hf", 0.7017, 0.4442, 0.4986], ["O", 0.0758, 0.8271, 0.2386], ["O", 0.4798, 0.7546, 0.4787], ["N", 0.9117, 0.1522, 0.6331], ["O", 0.9732, 0.7868, 0.5915], ["O", 0.1722, 0.6056, 0.1282], ["Sc", 0.1622, 0.0273, 0.8639], ["O", 0.2088, 0.8097, 0.4482], ["O", 0.9692, 0.0292, 0.8701], ["O", 0.1155, 0.9504, 0.6824], ["Hf", 0.3813, 0.8282, 0.8828], ["Hf", 0.15, 0.6774, 0.9626], ["N", 0.5078, 0.8942, 0.0264], ["O", 0.1299, 0.2152, 0.8212], ["O", 0.0447, 0.3485, 0.4349], ["O", 0.0944, 0.4968, 0.9087], ["O", 0.3101, 0.7558, 0.7309], ["Hf", 0.711, 0.162, 0.6276], ["N", 0.7341, 0.0457, 0.0116], ["Hf", 0.4302, 0.5823, 0.3933], ["Hf", 0.2354, 0.3626, 0.804], ["O", 0.8323, 0.7828, 0.365], ["Hf", 0.2752, 0.4184, 0.1522], ["N", 0.6225, 0.4006, 0.9558], ["Hf", 0.4574, 0.5107, 0.9328], ["O", 0.8247, 0.5869, 0.868], ["O", 0.3127, 0.3932, 0.9672], ["O", 0.9809, 0.0075, 0.1318], ["Sc", 0.3755, 0.1147, 0.1087], ["O", 0.3038, 0.9975, 0.2569], ["O", 0.3722, 0.4843, 0.7598], ["Sc", 0.9506, 0.2043, 0.4436], ["O", 0.9838, 0.0122, 0.4244], ["O", 0.4482, 0.4891, 0.1269], ["O", 0.0873, 0.6787, 0.7794], ["N", 0.7689, 0.0529, 0.2746], ["Sc", 0.893, 0.6656, 0.4911], ["O", 0.6514, 0.3551, 0.6614], ["N", 0.8872, 0.2728, 0.2801], ["Hf", 0.6434, 0.2176, 0.9717], ["O", 0.2917, 0.597, 0.5374], ["O", 0.5547, 0.8524, 0.2779], ["Hf", 0.3973, 0.1609, 0.3994], ["O", 0.7911, 0.8423, 0.1355], ["O", 0.5779, 0.0566, 0.7229], ["N", 0.3646, 0.6731, 0.9724], ["Sc", 0.637, 0.4649, 0.1568], ["O", 0.6274, 0.393, 0.3313], ["O", 0.5878, 0.572, 0.7894], ["Sc", 0.484, 0.7212, 0.1315], ["O", 0.2129, 0.0835, 0.0384]]}, "run_times": ["r²SCAN and HSE06 on the channel's crystal in our DFT code (4 atoms): 11 s on 16 vCPUs (Intel Xeon).", "melt, quench and vibrations of the glass with PET-MAD, 6 runs (105 atoms): 1,985 to 2,296 s each on 4 vCPUs (AMD EPYC).", "r²SCAN relaxation of the glass in our DFT code, 6 runs (105 atoms): 165 to 854 s each on 16 vCPUs (AMD EPYC, Intel Xeon).", "levels of the glass in our DFT code, once with HSE06 and twice with dielectric-dependent PBE0, 6 runs (105 atoms): 443 to 799 s each on 16 vCPUs (AMD EPYC, Intel Xeon).", "melt and quench of the insulator on the channel with PET-MAD, 10 runs (287 atoms): 928 to 1,371 s each on 16 vCPUs (AMD EPYC, Intel Xeon).", "r²SCAN relaxation of the stack in our DFT code, 10 runs (377 atoms): 457 to 1,034 s each on 16 vCPUs (AMD EPYC, Intel Xeon)."]}